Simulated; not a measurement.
{"formula": "V4O7", "space_group": "P-1", "property": "sound speeds, the Debye temperature, and rough estimates of the thermal conductivity", "method": {"name": "Christoffel's equation for sound, starting from the crystal as relaxed in LDA", "program": "dft", "run_in": "LDA", "by_quantity": ["Debye temperature, longitudinal speed of sound, transverse speed of sound: LDA, from the elastic constants"], "in_general": "The elastic constants, from strained cells in the ground state's own method, give the speeds and the Debye temperature. Cahill's model gives the conductivity of a glass, and Slack's formula a rough one for the crystal, with no scattering calculated and the anharmonicity guessed from Poisson's ratio. In our test on 51 measured crystals, with r²SCAN's elastic constants, Slack's was typically off by a factor of 2.6, either way. The ground state's own program gives the stresses. Our own scripts fit the elastic constants to them, and apply the published formulas.", "caveats": ["The ground state's runs didn't search the filling of the open d or f shell, so a state of lower energy, perhaps with a gap, may have been missed."]}, "structure": {"cell": {"a": 5.305, "b": 6.57, "c": 6.992, "alpha": 64.03, "beta": 69.16, "gamma": 73.55}, "sites": [["V", "2i", 0.1362, 0.0877, 0.2931], ["V", "2i", 0.1946, 0.1009, 0.7705], ["V", "2i", 0.2541, 0.6587, 0.5797], ["V", "2i", 0.311, 0.6267, 0.0695], ["O", "2i", 0.024, 0.1753, 0.0225], ["O", "2i", 0.095, 0.3978, 0.2567], ["O", "2i", 0.1721, 0.7701, 0.2979], ["O", "2i", 0.2441, 0.9635, 0.5619], ["O", "2i", 0.3507, 0.3425, 0.593], ["O", "2i", 0.389, 0.5412, 0.8303], ["O", "2i", 0.4746, 0.8992, 0.8701]], "relaxed_in": "LDA", "starting_structure": "a measured one from the Crystallography Open Database"}, "values": {"longitudinal_sound_speed_of_a_polycrystal_in_km/s": 8.41, "shear_sound_speed_of_a_polycrystal_in_km/s": 4.45, "Debye_mean_of_the_sound_speeds_in_km/s": 4.94, "highest_sound_speed_in_any_direction_in_km/s": 9.55, "lowest_sound_speed_in_any_direction_in_km/s": 3.76, "acoustic_impedance_of_a_polycrystal_in_MRayl": 43.5, "Debye_temperature_from_the_elastic_constants_in_K": 702, "least_lattice_thermal_conductivity_at_300_K_by_Cahill's_model_in_W/(m_K)": 1.56, "lattice_thermal_conductivity_at_300_K_by_Slack's_formula_in_W/(m_K)": null}, "notes_on_the_results": {"notes": ["Sound, from the elastic constants by the DFT code's LDA: in a polycrystal 8.41 km/s lengthwise and 4.45 in shear, from a bulk modulus of 229 GPa, a shear modulus of 103 GPa and a density of 5.18 g/cm³. Its acoustic impedance is 43.5 MRayl.", "The three waves' speeds in km/s are 7.82, 4.90 and 4.14 along a; 8.48, 4.37 and 3.98 along b; 9.28, 5.03 and 3.89 along c. Over all directions they range from 3.76 to 9.55.", "Debye temperature: 702 K, from a mean speed of 4.94 km/s, which is over the single crystal's directions and weights the slowest waves most.", "Cahill's model gives 1.56 W/(m K) at 300 K for the conductivity that its lattice would have as a glass, which is roughly the least that it could have.", "In LDA it is a metal, whose electrons carry and scatter heat, so Slack's estimate is left out."]}, "run_times": {"this_calculation": ["LDA relaxation in a fixed cell for the elastic constants, 14 runs (22 atoms, 640 k-points, spin-polarised): from 3.8 min (5 steps) to 24 min (11 steps) on 16 vCPUs, summing to 2.9 h."]}}